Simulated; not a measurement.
{"formula": "NiPd2Cu2", "space_group": "C2/m", "property": "Bader charges", "method": {"name": "r²SCAN, with Bader's analysis of the density", "program": "our DFT code", "known_error": "In our tests on over 100 crystals, our DFT code's and VASP's mean charges of an element differed by 0.01 e in the median, and by about 0.3 e at most, in perchlorates, where our DFT code's match a calculation with all the electrons."}, "notes": ["A Bader charge is not an oxidation state: in a salt it's usually smaller, and in an alloy it also counts how the atoms share the space.", "Our own script averages the atoms' charges, and gives any maximum of the density on a bond between two like atoms of a non-metal or metalloid to those atoms.", "Electrons between the atoms, as in an electride, count as an atom's unless the density has a maximum there.", "The remaining notes are on the crystal's structure and ground state.", "r²SCAN can give a metal moments that are too large, or that the real one lacks, and can choose the wrong order."], "values": {"mean_charges_e": {"Ni": 0.23, "Pd": -0.29, "Cu": 0.18}, "mean_basin_volumes_Å3": {"Ni": 11.2, "Pd": 15.3, "Cu": 11.2}}, "structure": {"cell": {"a": 8.193, "b": 3.719, "c": 5.786, "beta": 133.4}, "sites": [["Ni", "2a", 0, 0, 0], ["Pd", "4i", 0.4055, 0, 0.1986], ["Cu", "4i", 0.1986, 0, 0.5932]], "relaxed_in": "r²SCAN", "starting_structure": "a calculated one from the Alexandria database"}, "ground_state": {"method": "r²SCAN", "program": "our DFT code", "energy_above_hull_meV_per_atom": 67, "magnetic_order": "ferromagnetic"}, "run_times": {"this_property": ["Our DFT code, r²SCAN single point with Bader charges (5 atoms, 1,296 k-points, spin-polarised): 49 s on 16 vCPUs (AMD EPYC)."]}}